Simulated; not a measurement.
{"formula": "Y3NiAlS7", "space_group": "P6_3", "property": "surface energy and band edges", "of": {"face": "(0 0 0 1)", "terminations": ["S, with Ni at 0.28 Å and 3 Y at 1.30 Å beneath it as cut", "Al, with 3 S at 0.95 Å beneath it as cut"]}, "method": {"name": "r²SCAN on a slab, with HSE06 for the band edges that are marked so", "program": "dft"}, "notes": ["The cut isn't flat, but goes round some atoms.", "The cut breaks 7.6 Y–S (2.78 to 2.99 Å), 3.8 Ni–S (2.42 Å) and 2.5 Al–S (2.23 Å) bonds per nm², for the two new faces together.", "The slab's two sides differ, so its energy and stress are their means, and any pair of numbers is in the order of the terminations.", "The slab is bare and stoichiometric. A learned potential (PET-OMat) chose its cut and starting positions, from which r²SCAN relaxed it, with its middle held.", "The remaining notes are on the crystal's structure and ground state.", "r²SCAN can choose the wrong magnetic order, or give one to a crystal that really has none."], "caution": "Some of these results are doubtful; see the notes after them.", "structure": {"cell": {"a": 9.578, "c": 6.148}, "sites": [["Y", "6c", 0.1545, 0.3769, 0], ["Ni", "2a", 0, 0, 0.3337], ["Al", "2b", "1/3", "2/3", 0.4258], ["S", "2b", "1/3", "2/3", 0.7883], ["S", "6c", 0.0907, 0.5694, 0.2717], ["S", "6c", 0.1003, 0.2314, 0.5945]], "relaxed_in": "r²SCAN", "starting_structure": "a calculated one from the Materials Project", "slab": {"atoms": 72, "thickness_A": 18.4, "surface_cell": {"a": 9.58, "b": 9.58, "gamma": 120.0}}}, "values": {"mean_surface_energy_J_per_m2": null, "ionisation_energy_eV": null, "electron_affinity_eV": null}, "ground_state": {"method": "r²SCAN", "program": "dft", "energy_above_hull_meV_per_atom": 4, "magnetic_order": "antiferromagnetic"}, "notes_on_the_results": {"notes": ["Those differ slightly, which adds to the error of any difference between the runs, and can by itself fail a check.", "The slab, or the cell that it's set against, may not have kept the crystal's state of spins and orbitals, since the slab has under a quarter of that cell's gap. So its figures are unreliable, and none is given as a value.", "The remaining notes are on the crystal's structure and ground state.", "Without a U, the gap in r²SCAN of a compound with moments on an open d shell can be several times too narrow."], "on_the_method": {"known_error": "None applies, since it gives no value."}}, "run_times": {"this_property": ["The learned potential PET-OMat, first guess at the structure, which DFT may not use (24 atoms): 12 s on 4 vCPUs (AMD EPYC).", "The learned potential PET-OMat, screening and relaxations of candidate slabs, 5 runs: from 55 s (at most 96 atoms, 1 face) to 6.2 min (at most 96 atoms, 12 faces) on 16 vCPUs, summing to 14 min.", "r²SCAN single point, 18 runs (spin-polarised): from 20 s (24 atoms, 54 k-points) to 22 min (72 atoms, 54 k-points, cell with vacuum) on 16 vCPUs, summing to 68 min.", "r²SCAN single point, 2 runs (120 atoms, 30 k-points, spin-polarised, cell with vacuum): 11 to 17 min each on 32 vCPUs (Intel Xeon).", "r²SCAN single point (24 atoms, 28 k-points, spin-polarised): 75 s on 4 vCPUs (Intel Xeon).", "r²SCAN relaxation in a fixed cell, 3 runs (spin-polarised, cell with vacuum): from 74 s (72 atoms, 16 k-points, 5 steps) to 3.9 min (48 atoms, 6 k-points, 7 steps) on 16 vCPUs, summing to 8.3 min.", "r²SCAN single point (72 atoms, 9 k-points, spin-polarised, cell with vacuum): 8.2 min on 32 vCPUs (Intel Xeon).", "r²SCAN relaxation in a fixed cell (48 atoms, 4 k-points, spin-polarised, cell with vacuum, 6 steps): 7.5 min on 16 vCPUs (Intel Xeon).", "r²SCAN single point with band energies, 2 runs (36 k-points, spin-polarised): 23 s (24 atoms, bands at 1 k-point) and 1.8 min (72 atoms, bands at 6 k-points, cell with vacuum) on 16 vCPUs.", "HSE06 single point with band energies (24 atoms, 36 k-points, bands at 3 k-points, spin-polarised): 2.7 min on 16 vCPUs (AMD EPYC).", "HSE06 single point (48 atoms, 9 k-points, spin-polarised, cell with vacuum): 34 min on 16 vCPUs (Intel Xeon).", "Together these used 56 vCPU-hours.", "These runs were for 7 cuts of its faces together."]}}